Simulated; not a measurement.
{"formula": "CeIr2", "space_group": "Fd-3m", "property": "surface energy and work function", "of": {"face": "(1 1 0)", "termination": "half a plane of Ir, with CeIr at 1.34 Å beneath it as cut"}, "method": {"name": "r²SCAN on a slab", "program": "dft", "known_error": "In our r²SCAN tests on four faces of Fe and Ni, work functions were 0.25 to 1.0 eV too low, and Fe's mean surface energy matched measurement; other magnets' are untested."}, "notes": ["The slab was started in the crystal's magnetic order, and no other was tried at the face.", "Its f electrons can settle in other orbitals than the crystal's, which isn't checked directly. In our tests that moved a metal's surface energy by about 0.1 J/m², and made an oxide's far too high.", "The surface stress is rough: in our test on one face of a metal, it went from 0.8 to 1.9 N/m with the mesh and the thickness.", "The moments are sizes, for each element's outermost atoms, however deep those lie. Each is within a sphere whose radius is about 0.4 of its atom's shortest bond, so a change in that bond at the face changes the value by that alone.", "The cut leaves half of one plane on each side, and a face that ends in a whole plane can have very different values.", "The cut breaks 34.4 Ce–Ir (3.14 Å), 14.8 Ir–Ir (2.68 Å) and 4.9 Ce–Ce (3.28 Å) bonds per nm², for the two new faces together.", "The slab is bare and stoichiometric. A learned potential (PET-OMat) chose its cut and starting positions, from which r²SCAN relaxed it. A reconstruction may have been missed, and no other thickness was tried.", "The values leave out spin–orbit coupling.", "The remaining notes are on the crystal's structure and ground state.", "r²SCAN leaves the 4f electron of trivalent Ce at the Fermi level, which can make an insulator a metal. A partly filled 4f shell has several states in r²SCAN, and a calculation can end in one that is up to 0.1 eV per atom above the lowest."], "caution": "Some of these results are doubtful; see the notes after them.", "values": {"surface_energy_J_per_m2": 1.84, "work_function_eV": 3.99, "tensile_surface_stress_averaged_over_directions_N_per_m": 0.9, "outer_atoms_move_out_from_slab_middle_A": {"Ir": -0.38}, "moment_within_spheres_of_topmost_atoms_μB": {"Ce": 0.69}, "their_moment_within_spheres_in_the_crystal_μB": {"Ce": 0.36}}, "structure": {"origin_choice": 2, "cell": {"a": 7.584}, "sites": [["Ce", "8a", 0.125, 0.125, 0.125], ["Ir", "16d", 0.5, 0.5, 0.5]], "relaxed_in": "r²SCAN", "starting_structure": "a calculated one from the Materials Project", "slab": {"atoms": 24, "thickness_A": 10.7, "surface_cell": {"a": 5.36, "b": 7.58, "gamma": 90.0}}}, "ground_state": {"method": "r²SCAN", "program": "dft", "energy_above_hull_meV_per_atom": 0, "magnetic_order": "ferromagnetic", "kind_of_order_is_decided_in_this_method": false}, "notes_on_the_results": {"notes": ["Those differ slightly, which adds to the error of any difference between the runs, and can by itself fail a check.", "Another cut of this face gives 2.01 J/m², as the mean of its two sides.", "Another cut of this face gives 1.93 J/m².", "The remaining notes are on the crystal's structure and ground state.", "The magnetic order is undecided, since the lowest states are too close to rank with confidence. DFT often gives a metal weak moments that the real one lacks, so this one's may not be real."]}, "run_times": {"this_property": ["The learned potential PET-OMat, first guess at the structure, which DFT may not use (6 atoms): 12 s on 4 vCPUs (AMD EPYC).", "The learned potential PET-OMat, screening and relaxations of candidate slabs, 3 runs (at most 96 atoms): from 38 s (1 face) to 3.7 min (7 faces) on 16 vCPUs, summing to 5.1 min.", "r²SCAN relaxation in a fixed cell, 2 runs (18 atoms, 49 k-points, spin-polarised, cell with vacuum): 3.5 min (5 steps) and 15 min (4 steps) on 16 vCPUs.", "r²SCAN relaxation in a fixed cell (36 atoms, 28 k-points, spin-polarised, cell with vacuum, 8 steps): 3.9 h on 32 vCPUs (Intel Xeon).", "r²SCAN single point, with its SCF unconverged, 3 runs (spin-polarised, cell with vacuum): from 10 min (18 atoms, 121 k-points) to 66 min (36 atoms, 66 k-points) on 16 vCPUs (Intel Xeon), summing to 1.9 h.", "r²SCAN single point (18 atoms, 121 k-points, spin-polarised, cell with vacuum): 12 min on 16 vCPUs (AMD EPYC).", "r²SCAN single point, 2 runs (spin-polarised, cell with vacuum): 34 min (18 atoms, 121 k-points) and 2.1 h (36 atoms, 66 k-points) on 32 vCPUs (Intel Xeon).", "r²SCAN single point, 8 runs (spin-polarised): from 1.8 min (6 atoms, 1,815 k-points) to 7.1 min (12 atoms, 1,152 k-points) on 4 vCPUs, summing to 33 min.", "r²SCAN single point, 6 runs (spin-polarised): from 95 s (12 atoms, 990 k-points) to 5.0 min (24 atoms, 88 k-points, cell with vacuum) on 16 vCPUs, summing to 19 min.", "r²SCAN relaxation in a fixed cell, with its SCF unconverged (36 atoms, 28 k-points, spin-polarised, cell with vacuum): 28 min on 16 vCPUs (Intel Xeon).", "r²SCAN relaxation in a fixed cell (36 atoms, 25 k-points, spin-polarised, cell with vacuum, 7 steps): 11 s on one H100 GPU.", "r²SCAN relaxation in a fixed cell, 3 runs (24 atoms, 35 k-points, spin-polarised, cell with vacuum): from 54 s (5 steps) to 4.3 min (8 steps) on 16 vCPUs, summing to 6.6 min.", "Together these used 266 vCPU-hours and 11 s of an H100.", "These runs were for 7 cuts of its faces together."]}}